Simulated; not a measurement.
{"formula": "La2Y3", "space_group": "Pnma", "property": "orbital make-up of the electronic states", "method": {"name": "r²SCAN, with Löwdin's projections of the states", "program": "our DFT code", "known_error": "In our tests on 61 crystals, our DFT code and VASP agreed within 0.05 eV on a centre and 1 point on a share nine times in ten, but another choice of orbitals often changes a share by 10 to 60% of itself, and typically moves a centre by 0.1 eV, or by 0.3 for an early metal's d and 0.7 for a metal's p."}, "notes": ["Our DFT code projects the states on free atoms' orbitals, made orthogonal by Löwdin's method, and our own script averages over energy, so counts and shares are approximate.", "The remaining notes are on the crystal's structure and ground state.", "r²SCAN can give a metal moments that are too large, or that the real one lacks, and can choose the wrong order."], "caution": "Some of these results are doubtful; see the notes after them.", "structure": {"cell": {"a": 11.8, "b": 3.636, "c": 16.53}, "sites": [["La", "4c", 0.1338, 0.25, 0.0411], ["La", "4c", 0.1331, 0.25, 0.6423], ["Y", "4c", 0.1056, 0.25, 0.4357], ["Y", "4c", 0.3687, 0.25, 0.3341], ["Y", "4c", 0.3802, 0.25, 0.7465]], "relaxed_in": "r²SCAN", "starting_structure": "a calculated one from the Alexandria database"}, "values": {"filled_shells": null, "shares_at_the_fermi_level_percent": null}, "ground_state": {"method": "r²SCAN", "program": "our DFT code", "energy_above_hull_meV_per_atom": 54, "magnetic_order": "antiferromagnetic"}, "notes_on_the_results": {"notes": ["A run for this analysis departs from the ground state's: a moment differs by 0.25 μB. So one of the two isn't converged, or they are in different states. For that reason its figures, which follow, don't count as the crystal's values. Filled states per atom, of the shells that this analysis covers, with their centre, and in brackets their mean energies around the 10% and the 90% mark: La 5d, 2.5 electrons at −1.00 eV (−1.96 to −0.23); La 4f, 0.1 electrons at −0.61 eV (−1.44 to −0.09); Y 4d, 1.9 electrons at −0.89 eV (−1.87 to −0.18). Energies are from the Fermi level, and states are counted down to −12 eV, or −17 for La 5d and Y 4d. A shell may have gaps between its marks, and a little weight in a distant band can pull either one far out. The d shells of La and Y are wide enough to take in part of their neighbours' states, so their counts can be too high. The f shell of La is empty in the free atom, so what is counted in it is mixed in from other states, and depends much on the projection.", "A run for this analysis departs from the ground state's: a moment differs by 0.25 μB. So one of the two isn't converged, or they are in different states. For that reason its figures, which follow, don't count as the crystal's values. States at the Fermi level, per eV and per atom of each element: La 5d 0.834, La 4f 0.088 and Y 4d 0.846. So the states there are 34% La 5d, 4% La 4f, 51% Y 4d and 11% in other orbitals. The d shells of La and Y are wide enough to take in part of their neighbours' states, so their shares can be too high. The f shell of La is empty in the free atom, so its share depends much on the projection. All the states, of both spins, per eV and atom: 0.987 at the Fermi level. Below it they average 1.176 over 0.3 eV and 1.324 over 1.5 eV, and above it 1.289 and 1.630. Within 1.5 eV of the Fermi level, and averaged over about 0.1 eV, that density is highest (2.14) at +1.30 eV. It is lowest (0.99) at the Fermi level.", "The remaining notes are on the crystal's structure and ground state.", "Another structure of this formula, one from Alexandria in space group R-3m, lies 28 meV per atom below the crystal."]}, "run_times": {"this_property": ["Our DFT code, r²SCAN single point with density of states, 2 runs (20 atoms, 90 k-points, 432-point k-mesh for the density of states, spin-polarised): 22 to 34 min each on 32 vCPUs (Intel Xeon).", "Our DFT code, r²SCAN single point with density of states, 2 runs (20 atoms, 300 k-points, 432-point k-mesh for the density of states, spin-polarised): 72 to 93 min each on 16 vCPUs (Intel Xeon).", "Together these used 74 vCPU-hours."]}}